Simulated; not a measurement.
{"formula": "Na5B2P3O13", "space_group": "P2_1", "property": "Bader charges", "method": {"name": "r²SCAN, with Bader's analysis of the density", "program": "our DFT code", "known_error": "In our tests on over 100 crystals, our DFT code's and VASP's mean charges of an element differed by 0.01 e in the median, and by about 0.3 e at most, in perchlorates, where our DFT code's match a calculation with all the electrons."}, "notes": ["Sites are numbered by element in the order of the structure's list, and are given only where an element's atoms differ by 0.05 e or more.", "A Bader charge is not an oxidation state: in a salt it's usually smaller, and in an alloy it also counts how the atoms share the space.", "Our own script averages the atoms' charges, and gives any maximum of the density on a bond between two like atoms of a non-metal or metalloid to those atoms.", "The remaining notes are on the crystal's structure and ground state.", "The gap in r²SCAN is typically 20 to 30% too narrow, by our tests."], "values": {"mean_charges_e": {"Na": 0.9, "B": 2.44, "P": 3.86, "O": -1.61}, "charges_of_unlike_sites_e": {"O1": -1.6, "O2": -1.63, "O3": -1.59, "O4": -1.62, "O5": -1.62, "O6": -1.59, "O7": -1.63, "O8": -1.6, "O9": -1.59, "O10": -1.6, "O11": -1.62, "O12": -1.62, "O13": -1.65}, "mean_basin_volumes_Å3": {"Na": 8.7, "B": 1.2, "P": 2.8, "O": 16.4}}, "structure": {"cell": {"a": 6.696, "b": 11.555, "c": 7.643, "beta": 114.98}, "sites": [["Na", "2a", 0.0233, -0.0014, 0.4842], ["Na", "2a", 0.1183, 0.7674, 0.2779], ["Na", "2a", 0.1454, 0.2786, 0.2669], ["Na", "2a", 0.4028, 0.404, 0.9568], ["Na", "2a", 0.4488, 0.5, 0.4899], ["B", "2a", 0.2874, 0.6829, 0.0003], ["B", "2a", 0.3685, 0.1321, 0.0068], ["P", "2a", 0.0015, 0.0175, 0.9911], ["P", "2a", 0.3434, 0.7483, 0.6926], ["P", "2a", 0.3415, 0.2297, 0.6764], ["O", "2a", 0.0174, 0.4433, 0.8545], ["O", "2a", 0.0747, 0.6467, 0.9933], ["O", "2a", 0.1234, 0.4747, 0.2121], ["O", "2a", 0.2338, 0.7684, 0.8384], ["O", "2a", 0.2359, 0.1914, 0.8188], ["O", "2a", 0.2419, 0.647, 0.5611], ["O", "2a", 0.2535, 0.0343, 0.0403], ["O", "2a", 0.2489, 0.3473, 0.5962], ["O", "2a", 0.3065, 0.1386, 0.5263], ["O", "2a", 0.3359, 0.8605, 0.5895], ["O", "2a", 0.4063, 0.7495, 0.1849], ["O", "2a", 0.4079, 0.2235, 0.1604], ["O", "2a", 0.4257, 0.5932, 0.9876]], "relaxed_in": "r²SCAN", "starting_structure": "a measured one from the Crystallography Open Database"}, "ground_state": {"method": "r²SCAN", "program": "our DFT code", "energy_above_hull_meV_per_atom": 0, "magnetic_order": "none"}, "run_times": {"this_property": ["Our DFT code, r²SCAN single point with Bader charges (46 atoms, 90 k-points): 56 s on 16 vCPUs (AMD EPYC)."]}}